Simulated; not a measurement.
{"step": "cyclo[C(CH(CH2)2)CHCC(CH3)(O)CHCH]* + O* → cyclo[C(CH(CH2)2)CCHC(CH3)(O)CCH]* + OH*", "face": "Ru(10-15)", "about": "Part of a network of reactions for the thermal atomic layer deposition of Ru on itself. The slab was cut from the crystal at rev-vdW-DF2's lattice (a = 2.711, c = 4.276 Å), and is 7.2 Å thick, with its lowest 50% of atoms held. It has narrow (0001) terraces, between steps of both close-packed sorts. In rev-vdW-DF2's tests of this slab with Cl, CO and an adatom, a finer k-mesh than the energies' moved an energy of adsorption by up to 0.01 eV (0.6%), a wider cell (where the site was the same) by 0.01 eV (0.6%), and more held layers by 0.13 eV (7.0%), where the percentages are of those energies' mean size.", "method": "Plane-wave PAW DFT in our DFT code. rev-vdW-DF2 made the structures and vibrations, from starts that learned potentials proposed, and r²SCAN+rVV10, optB88-vdW and RPBE are single points on those structures. optB88-vdW is close kin to rev-vdW-DF2, so their agreement shows little, and RPBE has no dispersion, so it binds large fragments too weakly. A star marks what is adsorbed. Each fragment is alone in its cell on a clean face, where a film that grows is crowded and rough. Energies are electronic, with no zero-point energy unless they say so. The slab is Ru100, with its lowest 50 atoms held, in a cell of 1.69 nm² by 25 Å, with a dipole correction. Its k-mesh is 2×2 shifted for structures and 2×2 shifted for energies, which are extrapolated from a Gaussian smearing of 0.2 eV. Each energy had a search for lower electronic states. rev-vdW-DF2's also tested for a magnet, and the other methods have spin only where it found one. Wavenumbers are with the slab held still, so by the reduced mass the stretch of a bond to one of its atoms is too low, by up to about half where that atom is much the lighter. Reactants and products are each at their lowest found, and apart, from runs that aren't among those timed here. Atoms count as bonded within 1.22 times the sum of their covalent radii plus 0.1 Å, and hollows of different stacking aren't told apart.", "search": "The learned potential PET-MAD began 18 scans and 40 guesses with the bonds half made, and refined the lowest, which it also tried at 24 other places. Another learned potential climbed from 32 copies of the lowest tops. DFT tried 1 of the lowest paths, and a lower one may exist. Moves between sites and conformers are taken to be faster than the step. One calculator jumped between all these structures, which is the likely cause of any warning on its trajectory's energy.", "known_errors": ["Against 15 barriers of small molecules on Ru, Rh, Ir and NiAl, derived from measurements (three are those of functionals that match molecular beams, one of them RPBE), the mean absolute error was 0.41 eV (46% of the mean size) in rev-vdW-DF2, 0.50 (55%) in r²SCAN+rVV10, 0.35 (39%) in optB88-vdW and 0.16 (18%) in RPBE. On average rev-vdW-DF2 put the 7 from the gas 0.56 eV (77%) too low, the 5 splittings on the surface 0.29 eV (31%) too low and the 3 recombinations 0.28 eV (22%) too high. In rev-vdW-DF2, 29 differences between them of over 0.2 eV (0.87 on average) were 58% off, and 86% had the right sign. So rev-vdW-DF2 missed our pass mark (0.2 eV and 25%, with differences under 50% off and 85% right in sign). RPBE met it. Trends between faces are barely tested. No measured case had a halogen, a precursor or a large ligand, or was on Mo or a silicide.", "A random 162 steps were searched again on PET-MAD alone, about three times as hard and from another seed. In rev-vdW-DF2 its top was over 0.1 eV lower (about 14% of a typical barrier) in 24, and that much higher in 11. Only 10 of the lower ones were converged saddles that lead to the products, and those were at most 0.5 eV lower.", "As a test of the program alone, VASP made r²SCAN+rVV10 single points on the same structures for 1099 steps of smaller fragments without spin. Its barriers differed from our DFT code's by a mean 0.004 eV (0.6% of their mean size), and by at most 0.03."], "outcome": "The top is a saddle that was converged on DFT's forces, with a negative curvature along its mode. DFT relaxations from its two sides gave the structures before and after it. Those could stop at 0.05 eV/Å, so either may be a shelf and no true minimum.", "top_above_the_reactants_eV": {"rev-vdW-DF2": 1.42, "r²SCAN+rVV10": 1.48, "optB88-vdW": 1.49, "RPBE": 1.48, "range": "0.07 eV, 5% of their mean size (0.07 eV without RPBE)"}, "reaction_energy_eV": {"rev-vdW-DF2": 0.44, "r²SCAN+rVV10": 0.42, "optB88-vdW": 0.58, "RPBE": 0.43, "range": "0.16 eV, 34% of their mean size (0.16 eV without RPBE)", "signs": "agree"}, "rates": {"about": "By transition-state theory, at kT/h over the highest in free energy of the top and the two sides, with no tunnelling, diffusion or count of equivalent paths. Where two fragments meet, a constant is per site, and is to be multiplied by both coverages. The adsorbate's atoms vibrate harmonically on a rigid slab, with imaginary modes and those under 50 cm⁻¹ raised to that, which understates the entropy of what is loosely bound.", "°C": [200, 300, 400], "forward": {"rev-vdW-DF2_zero_point_change_to_the_top_eV": -0.14, "rev-vdW-DF2_prefactor_over_the_top_at_300_°C_per_s": "6.4e+12", "log10_rate_constant_per_s": {"rev-vdW-DF2": [-0.9, 1.5, 3.2], "r²SCAN+rVV10": [-1.6, 1.0, 2.8], "optB88-vdW": [-1.6, 0.9, 2.8], "RPBE": [-1.5, 1.0, 2.8], "range": [0.7, 0.6, 0.4], "range_without_RPBE": [0.7, 0.6, 0.4]}}, "backward": {"rev-vdW-DF2_zero_point_change_to_the_top_eV": -0.05, "rev-vdW-DF2_prefactor_over_the_top_at_300_°C_per_s": "2.0e+12", "log10_rate_constant_per_s": {"rev-vdW-DF2": [2.4, 4.1, 5.3], "r²SCAN+rVV10": [1.5, 3.4, 4.7], "optB88-vdW": [3.2, 4.8, 5.9], "RPBE": [1.7, 3.5, 4.8], "range": [1.7, 1.4, 1.2], "range_without_RPBE": [1.7, 1.4, 1.2]}}}, "in_rev-vdW-DF2": {"apart": {"cyclo[C(CH(CH2)2)CHCC(CH3)(O)CHCH]*": "C to 1 Ru (×6); C to 2 Ru; O to 2 Ru", "O*": "O to 2 Ru", "cyclo[C(CH(CH2)2)CCHC(CH3)(O)CCH]*": "C to 2 Ru (×4); C to 1 Ru (×3); O to 2 Ru", "OH*": "O to 2 Ru"}, "along_the_path": {"before": {"eV_against_the_top_on_the_structures_mesh": -1.33, "parting_C21–H22_Å": 1.09, "forming_H22–O23_Å": 2.37, "bonded": "C to 1 Ru (×5); C to 2 Ru; O to 2 Ru (×2)"}, "top": {"eV_against_the_top_on_the_structures_mesh": 0.0, "parting_C21–H22_Å": 1.48, "forming_H22–O23_Å": 1.22, "bonded": "C to 1 Ru (×5); C to 2 Ru (×2); O to 2 Ru (×2)"}, "after": {"eV_against_the_top_on_the_structures_mesh": -0.68, "parting_C21–H22_Å": 2.68, "forming_H22–O23_Å": 0.98, "bonded": "C to 1 Ru (×4); C to 2 Ru; O to 2 Ru (×2); C to 3 Ru"}}, "at_the_top": {"bonds_to_the_slab_Å": {"C1–Ru(s)": [2.18], "C6–Ru(s)": [2.11], "C9–Ru(s)": [2.15], "C10–Ru(s)": [2.52], "C12–Ru(s)": [2.06, 2.15], "O18–Ru(s)": [2.06, 2.15], "C19–Ru(s)": [2.17], "C21–Ru(s)": [2.39, 2.4], "O23–Ru(s)": [1.94, 2.1]}, "own_bonds_Å": {"C1–C4": 1.54, "C4–C6": 1.53, "C4–C9": 1.54, "C9–C10": 1.45, "C10–C12": 1.44, "C12–C13": 1.52, "C13–C14": 1.53, "C13–O18": 1.45, "C13–C19": 1.53, "C9–C21": 1.47, "C19–C21": 1.44, "H22–O23": 1.22}, "bader_charge_e": -2.21, "bader_charges_e": {"C1": -0.18, "C4": 0.09, "C6": -0.2, "C9": -0.11, "C10": -0.12, "C12": -0.3, "C13": 0.47, "C14": 0.02, "O18": -0.96, "C19": -0.14, "C21": -0.33, "O23": -0.94}, "work_function_eV": {"clean": 4.87, "with_it": 4.64}, "d_band_centre_of_the_bonded_atoms_when_clean_eV": -1.44, "largest_move_of_a_slab_atom_Å": 0.13, "wavenumbers_cm-1": "1522i 120 127 172 186 210 246 254 261 295 314 336 356 370 386 430 435 456 499 502 510 528 549 576 600 605 636 648 707 745 782 798 836 866 921 927 960 967 1014 1032 1046 1065 1083 1109 1139 1158 1180 1210 1228 1244 1254 1281 1331 1343 1377 1409 1420 1424 1428 2760 2815 2900 2914 2931 2954 2955 2964 3005 3017", "structure_Å": "C1 0.00 0.00 1.40; H2 1.02 0.42 1.47; H3 0.02 -0.95 1.96; C4 -1.09 0.90 2.01; H5 -0.80 1.12 3.07; C6 -2.41 0.12 2.00; H7 -3.24 0.67 2.48; H8 -2.29 -0.84 2.52; C9 -1.22 2.25 1.30; C10 -0.03 2.94 0.86; H11 0.91 2.34 0.87; C12 0.10 4.36 0.65; C13 -0.93 5.23 1.36; C14 -0.51 5.53 2.80; H15 -1.27 6.16 3.29; H16 -0.40 4.59 3.37; H17 0.45 6.06 2.81; O18 -1.09 6.50 0.68; C19 -2.29 4.54 1.30; H20 -3.09 5.13 1.75; C21 -2.43 3.10 1.31; H22 -3.84 3.07 1.73; O23 -5.02 3.20 1.48; Ru(s) -0.30 -0.52 -0.70; Ru(s) -2.87 -0.38 0.00; Ru(s) -1.60 1.82 -0.77; Ru(s) -0.26 4.07 -1.44; Ru(s) 1.79 5.18 -0.17; Ru(s) -1.59 6.46 -1.40; Ru(s) 0.47 7.56 -0.15; Ru(s) -2.88 4.22 -0.76; Ru(s) -4.10 1.95 0.06; Ru(s) -5.44 4.48 0.08"}}, "notes": ["Whatever has over nine atoms other than H is in a wider cell than the rest. Each energy is taken against its own cell's clean slab."], "run_times": ["a search for a fragment's poses with the learned potential PET-MAD (122 atoms): 1,409 s on 16 vCPUs (Intel Xeon).", "a search for a step's saddles with the learned potential PET-MAD (123 atoms): 1,101 s on 16 vCPUs (AMD EPYC).", "rev-vdW-DF2 search for a saddle and its ends in our DFT code, with the learned potential PET-MAD choosing the steps (123 atoms): 834 s on 16 vCPUs (AMD EPYC).", "rev-vdW-DF2 relaxation of a slab in our DFT code (100 atoms): 60 s on 16 vCPUs (AMD EPYC).", "rev-vdW-DF2 single point on a slab in our DFT code, with a search for lower electronic states, 3 runs (100 to 123 atoms): 44 to 831 s each on 16 vCPUs (AMD EPYC, Intel Xeon).", "r²SCAN+rVV10 single point on a slab in our DFT code, with a search for lower electronic states, 2 runs (100 to 123 atoms): 226 to 319 s each on 16 vCPUs (AMD EPYC).", "optB88-vdW single point on a slab in our DFT code, with a search for lower electronic states, 2 runs (100 to 123 atoms): 54 to 90 s each on 16 vCPUs (AMD EPYC).", "RPBE single point on a slab in our DFT code, with a search for lower electronic states, 2 runs (100 to 123 atoms): 59 to 98 s each on 16 vCPUs (Intel Xeon).", "searches for saddles and their ends with a learned potential, and not DFT (123 atoms): 18 s on one shared H100.", "rev-vdW-DF2 force constants of an adsorbate by finite differences in our DFT code, 4 runs (123 atoms): 1,025 to 1,938 s each on 16 vCPUs (AMD EPYC, Intel Xeon)."]}